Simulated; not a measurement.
{"step": "Al(N(CH3)2)I2* → AlI2* + N(CH3)2*", "face": "γ-TiAl(110)", "about": "Part of a network of reactions for the thermal atomic layer deposition of TiAl on itself. The slab was cut from the crystal at rev-vdW-DF2's lattice (a = 2.808, c = 4.064 Å), and is 8.4 Å thick, with its lowest 57% of atoms held and Al outermost. Its indices are those of the usual four-atom cell, whose a is √2 times that one. In rev-vdW-DF2 it had the lowest surface energy, by only 1 to 3%, of 8 endings of 5 low-index faces that aren't polar, each in its smallest cell, at chemical potentials midway between those of the film's equilibria with its two neighbouring solids. In rev-vdW-DF2's tests of this slab with Cl, CO and an adatom, a finer k-mesh than the energies' moved an energy of adsorption by up to 0.02 eV (1.3%), a wider cell (where the site was the same) by 0.02 eV (1.4%), and more held layers by 0.09 eV (6.0%), where the percentages are of those energies' mean size. The film is taken to be this form of the crystal, though it may grow in another, or be amorphous. The clean slab has no moment in rev-vdW-DF2, but r²SCAN+rVV10 has a magnetic state that is 5 meV an atom lower, which isn't used.", "method": "Plane-wave PAW DFT in our DFT code. rev-vdW-DF2 made the structures and vibrations, from starts that learned potentials proposed, and r²SCAN+rVV10, optB88-vdW and RPBE are single points on those structures. optB88-vdW is close kin to rev-vdW-DF2, so their agreement shows little, and RPBE has no dispersion, so it binds large fragments too weakly. A star marks what is adsorbed. Each fragment is alone in its cell on a clean face, where a film that grows is crowded and rough. Energies are electronic, with no zero-point energy unless they say so. The slab is Al48Ti36, with its lowest 48 atoms held, in a cell of 1.37 nm² by 25 Å, with a dipole correction. Its k-mesh is 2×2 shifted for structures and 3×3 for energies, which are extrapolated from a Gaussian smearing of 0.2 eV. Each energy had a search for lower electronic states. rev-vdW-DF2's also tested for a magnet, and the other methods have spin only where it found one. Wavenumbers are with the slab held still, so by the reduced mass the stretch of a bond to one of its atoms is too low, by up to about half where that atom is much the lighter. Reactants and products are each at their lowest found, and apart, from runs that aren't among those timed here. Free molecules and solids were relaxed in rev-vdW-DF2 too, in cells and meshes of their own, and each method has one cutoff for them and the slab. Atoms count as bonded within 1.22 times the sum of their covalent radii plus 0.1 Å, and hollows of different stacking aren't told apart.", "search": "The learned potential PET-MAD began 18 scans and 40 guesses with the bonds half made, and refined the lowest, which it also tried at 24 other places. Another learned potential climbed from 32 copies of the lowest tops. DFT tried 1 of the lowest paths, and a lower one may exist. Moves between sites and conformers are taken to be faster than the step. One calculator jumped between all these structures, which is the likely cause of any warning on its trajectory's energy.", "known_errors": ["Against 15 barriers of small molecules on Ru, Rh, Ir and NiAl, derived from measurements (three are those of functionals that match molecular beams, one of them RPBE), the mean absolute error was 0.41 eV (46% of the mean size) in rev-vdW-DF2, 0.50 (55%) in r²SCAN+rVV10, 0.35 (39%) in optB88-vdW and 0.16 (18%) in RPBE. On average rev-vdW-DF2 put the 7 from the gas 0.56 eV (77%) too low, the 5 splittings on the surface 0.29 eV (31%) too low and the 3 recombinations 0.28 eV (22%) too high. In rev-vdW-DF2, 29 differences between them of over 0.2 eV (0.87 on average) were 58% off, and 86% had the right sign. So rev-vdW-DF2 missed our pass mark (0.2 eV and 25%, with differences under 50% off and 85% right in sign). RPBE met it. Trends between faces are barely tested. No measured case had a halogen, a precursor or a large ligand, or was on Mo or a silicide.", "In all 26 whole reactions that were checked against tabulated enthalpies (of metal halides, carbonyls and RuO₄), all four methods put the way from the gaseous precursor to the film too far uphill, by a mean 1.6 to 1.9 eV a molecule (47% to 57% of the mean size). Their spread doesn't show this error, and how it's shared among the steps is unknown.", "A random 162 steps were searched again on PET-MAD alone, about three times as hard and from another seed. In rev-vdW-DF2 its top was over 0.1 eV lower (about 14% of a typical barrier) in 24, and that much higher in 11. Only 10 of the lower ones were converged saddles that lead to the products, and those were at most 0.5 eV lower.", "As a test of the program alone, VASP made r²SCAN+rVV10 single points on the same structures for 1099 steps of smaller fragments without spin. Its barriers differed from our DFT code's by a mean 0.004 eV (0.6% of their mean size), and by at most 0.03."], "outcome": "The top is a saddle that was converged on DFT's forces, with a negative curvature along its mode. DFT relaxations from its two sides gave the structures before and after it. Those could stop at 0.05 eV/Å, so either may be a shelf and no true minimum.", "top_above_the_reactants_eV": {"rev-vdW-DF2": 0.78, "r²SCAN+rVV10": 0.87, "optB88-vdW": 0.79, "RPBE": 0.7, "range": "0.17 eV, 22% of their mean size (0.09 eV without RPBE)"}, "top_above_the_free_molecule_eV": {"rev-vdW-DF2": -1.84, "r²SCAN+rVV10": -1.89, "optB88-vdW": -1.84, "RPBE": -0.64, "range": "1.25 eV, 81% of their mean size (0.05 eV without RPBE)", "signs": "agree"}, "reaction_energy_eV": {"rev-vdW-DF2": 0.25, "r²SCAN+rVV10": 0.29, "optB88-vdW": 0.28, "RPBE": 0.13, "range": "0.16 eV, 67% of their mean size (0.04 eV without RPBE)", "signs": "agree"}, "rates": {"about": "By transition-state theory, at kT/h over the highest in free energy of the top and the two sides, with no tunnelling, diffusion or count of equivalent paths. Where two fragments meet, a constant is per site, and is to be multiplied by both coverages. The adsorbate's atoms vibrate harmonically on a rigid slab, with imaginary modes and those under 50 cm⁻¹ raised to that, which understates the entropy of what is loosely bound.", "°C": [200, 300, 400], "forward": {"rev-vdW-DF2_zero_point_change_to_the_top_eV": -0.05, "rev-vdW-DF2_prefactor_over_the_top_at_300_°C_per_s": "1.8e+13", "log10_rate_constant_per_s": {"rev-vdW-DF2": [5.4, 6.8, 7.8], "r²SCAN+rVV10": [4.5, 6.1, 7.2], "optB88-vdW": [5.4, 6.8, 7.8], "RPBE": [6.3, 7.5, 8.4], "range": [1.8, 1.4, 1.2], "range_without_RPBE": [0.9, 0.7, 0.6]}}, "backward": {"rev-vdW-DF2_zero_point_change_to_the_top_eV": -0.03, "rev-vdW-DF2_prefactor_over_the_top_at_300_°C_per_s": "7.0e+12", "log10_rate_constant_per_s": {"rev-vdW-DF2": [7.4, 8.4, 9.1], "r²SCAN+rVV10": [7.0, 8.0, 8.7], "optB88-vdW": [7.7, 8.6, 9.3], "RPBE": [7.1, 8.1, 8.8], "range": [0.7, 0.6, 0.6], "range_without_RPBE": [0.7, 0.6, 0.6]}}, "from_the_gas": {"about": "Of an ideal gas that is trapped at every collision, and then either leaves or takes this step, on 15 sites a nm².", "collisions_per_site_and_s_at_10_Pa": [4500.0, 4100.0, 3800.0], "log10_chance_per_collision": {"rev-vdW-DF2": [0.0, 0.0, 0.0], "r²SCAN+rVV10": [0.0, 0.0, 0.0], "optB88-vdW": [0.0, 0.0, 0.0], "RPBE": [0.0, -0.3, -0.8], "range": [0.0, 0.3, 0.8], "range_without_RPBE": [0.0, 0.0, 0.0]}}}, "in_rev-vdW-DF2": {"apart": {"Al(N(CH3)2)I2*": "Al to 4 Al and 1 Ti; N to 1 Al; I to 1 Al", "AlI2*": "Al to 4 Al and 1 Ti; I to 1 Al (×2)", "N(CH3)2*": "N to 2 Al"}, "along_the_path": {"before": {"eV_against_the_top_on_the_structures_mesh": -0.76, "parting_Al1–N6_Å": 1.99, "bonded": "Al to 4 Al and 1 Ti; N to 1 Al; I to 1 Al (×2)"}, "top": {"eV_against_the_top_on_the_structures_mesh": 0.0, "parting_Al1–N6_Å": 3.29, "bonded": "Al to 4 Al and 1 Ti; N to 1 Al; I to 1 Al (×2)"}, "after": {"eV_against_the_top_on_the_structures_mesh": -0.56, "parting_Al1–N6_Å": 3.81, "bonded": "Al to 4 Al and 1 Ti; N to 2 Al; I to 1 Al (×2)"}}, "at_the_top": {"bonds_to_the_slab_Å": {"Al1–Ti(s)": [2.58], "Al1–Al(s)": [2.79, 2.81, 2.89, 2.94], "N6–Al(s)": [1.87], "I11–Al(s)": [3.01], "I12–Al(s)": [2.99]}, "own_bonds_Å": {"C2–N6": 1.46, "N6–C7": 1.45, "Al1–I11": 2.66, "Al1–I12": 2.69}, "bader_charge_e": -1.49, "bader_charges_e": {"Al1": 0.66, "C2": 0.32, "N6": -1.36, "C7": 0.33, "I11": -0.7, "I12": -0.69}, "work_function_eV": {"clean": 4.29, "with_it": 4.42}, "d_band_centre_of_the_bonded_atoms_when_clean_eV": 1.13, "largest_move_of_a_slab_atom_Å": 0.24, "wavenumbers_cm-1": "75i 24 31 42 62 72 81 95 119 147 168 207 240 262 281 310 316 492 934 1034 1060 1106 1132 1221 1382 1403 1409 1422 1430 1455 2844 2861 2894 2905 2981 2987", "structure_Å": "Al1 0.00 0.00 1.34; C2 1.31 3.06 2.73; H3 1.73 4.05 3.03; H4 1.02 2.54 3.66; H5 0.40 3.25 2.14; N6 2.28 2.28 1.97; C7 3.47 2.05 2.77; H8 4.18 1.40 2.23; H9 3.21 1.55 3.72; H10 3.99 3.00 3.02; I11 1.56 -1.35 3.01; I12 -1.87 0.99 2.99; Ti(s) 0.06 0.21 -1.23; Al(s) 2.19 -1.23 0.08; Al(s) -2.12 -1.20 -0.03; Al(s) 2.12 1.62 0.23; Al(s) -2.10 1.61 0.08"}}, "notes": ["No barrier was sought between the gas and its adsorbed state."], "run_times": ["a search for a fragment's poses with the learned potential PET-MAD (96 atoms): 686 s on 16 vCPUs (AMD EPYC).", "a search for a step's saddles with the learned potential PET-MAD (96 atoms): 1,188 s on 16 vCPUs (AMD EPYC).", "rev-vdW-DF2 search for a saddle and its ends in our DFT code, with the learned potential PET-MAD choosing the steps (96 atoms): 378 s on 16 vCPUs (AMD EPYC).", "rev-vdW-DF2 relaxation of a slab in our DFT code (84 atoms): 24 s on 16 vCPUs (AMD EPYC).", "rev-vdW-DF2 single point on a slab in our DFT code, with a search for lower electronic states, 3 runs (84 to 96 atoms): 22 to 341 s each on 16 vCPUs (AMD EPYC).", "r²SCAN+rVV10 single point on a slab in our DFT code, with a search for lower electronic states, 2 runs (84 to 96 atoms): 85 to 133 s each on 16 vCPUs (AMD EPYC).", "optB88-vdW single point on a slab in our DFT code, with a search for lower electronic states, 2 runs (84 to 96 atoms): 35 to 262 s each on 16 vCPUs (AMD EPYC, Intel Xeon).", "RPBE single point on a slab in our DFT code, with a search for lower electronic states, 2 runs (84 to 96 atoms): 26 to 53 s each on 16 vCPUs (AMD EPYC).", "searches for saddles and their ends with a learned potential, and not DFT (96 atoms): 18 s on one shared H100.", "rev-vdW-DF2 force constants of an adsorbate by finite differences in our DFT code, 2 runs (96 atoms): 521 to 745 s each on 16 vCPUs (AMD EPYC, Intel Xeon)."]}